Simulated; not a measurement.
{"formula": "RbAgHfSeS2", "space_group": "P2_1/m", "property": "band gap", "method": {"name": "HSE06, without phonons or spin–orbit coupling, but for the values that name the coupling", "program": "dft", "known_error": "In our tests on nine compounds of Cu with an early transition metal, HSE06 was usually too wide, by 0.3 eV on average, and in two such oxides of Ag it was within 0.25."}, "notes": ["The change that spin–orbit coupling makes to the gap is from HSE06 made self-consistent with it.", "Coordinates of k are in the reciprocal axes of the conventional cell."], "structure": {"cell": {"a": 8.329, "b": 3.878, "c": 9.743, "beta": 110.93}, "sites": [["Rb", "2e", 0.2356, 0.25, 0.2095], ["Ag", "2e", 0.4302, 0.25, 0.8934], ["Hf", "2e", 0.8161, 0.25, 0.3462], ["Se", "2e", 0.3938, 0.25, 0.6192], ["S", "2e", 0.7618, 0.25, 0.0768], ["S", "2e", 0.9691, 0.25, 0.6309]], "relaxed_in": "r²SCAN+rVV10", "starting_structure": "a calculated one from the Open Quantum Materials Database"}, "values": {"band_gap_eV": 1.8, "gap_type": "indirect", "valence_top_at": "Γ", "conduction_bottom_at": "zone-boundary point k = (0, 0, 0.5)", "least_direct_gap_eV": 1.89, "least_direct_gap_at": "Γ", "band_gap_with_spin_orbit_eV": 1.79, "least_direct_gap_with_spin_orbit_eV": 1.88}, "ground_state": {"method": "r²SCAN+rVV10", "program": "dft", "energy_above_hull_meV_per_atom": 0, "band_gap_eV": 1.23, "band_gap_with_spin_orbit_eV": 1.23, "magnetic_order": "none"}, "run_times": {"this_property": ["HSE06 single point with band energies, 2 runs (12 atoms): 18 s (18 k-points, bands at 1 k-point) and 42 s (70 k-points, bands at 2 k-points) on 16 vCPUs.", "HSE06+SOC single point with band energies (12 atoms, 18 k-points, bands at 1 k-point): 42 s on 32 vCPUs (AMD EPYC).", "Together these used 38 vCPU-minutes."]}}